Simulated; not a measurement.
{"formula": "HgZnSe2", "space_group": "Cm", "property": "Seebeck coefficient against doping and temperature", "of": {"carriers": "electrons"}, "method": {"name": "Boltzmann equation at a constant relaxation time, on r²SCAN's bands with spin–orbit coupling and without rVV10", "program": "The DFT code and BoltzTraP2 26.3.1", "known_error": "In our tests on 18 doped crystals with gaps under 1 eV in r²SCAN, it missed 76 measured coefficients by 24 μV/K in the median, and nine in ten by under 100."}, "notes": ["BoltzTraP2 interpolated the bands from 292 k-points that symmetry leaves distinct, and misses further points near the edges by about 1 meV.", "The undoped values hang on the gap, and the coefficient above all on the assumption that electrons and holes have the same relaxation time. At 300 K they hold only for a perfect crystal, since a real one's defects can outnumber so few carriers.", "Each mass is that of one parabolic band with as many electrons and the same conductivity or Seebeck coefficient. Those are of the electrons alone, and count the undoped crystal's own among them.", "The values without an axis are for grains of all orientations side by side. In so low a symmetry the axes are the conductivity's principal ones, which are found anew at each doping and temperature.", "While one sign of carrier conducts, the coefficient depends on how the relaxation time changes with energy, and not on its length. The second set of values has scattering in proportion to the density of states, which in doped crystals missed measurements by more, nearly always falling short, and sometimes had the wrong sign.", "The highest power factor is sought among the dopings of 10¹⁷ to 10²¹ per cm³ that give the coefficient the carriers' own sign, and leave the Fermi level within 0.5 eV of the gap.", "Doping only moves the Fermi level in the static crystal's bands, which is crude at 10²¹ per cm³. Phonon drag and polarons are left out, and whether the crystal can be so doped or so heated isn't calculated."], "caution": "Some of these results are doubtful; see the notes after them.", "structure": {"cell": {"a": 13.765, "b": 4.132, "c": 7.256, "beta": 99.46}, "sites": [["Hg", "2a", 0, 0, 0], ["Hg", "2a", 0.2434, 0, 0.7274], ["Zn", "2a", 0.4919, 0, 0.4795], ["Zn", "2a", 0.7481, 0, 0.2386], ["Se", "2a", 0.1958, 0, 0.0671], ["Se", "2a", 0.4384, 0, 0.7828], ["Se", "2a", 0.6714, 0, 0.5196], ["Se", "2a", 0.9282, 0, 0.3168]], "relaxed_in": "r²SCAN+rVV10", "starting_structure": "a calculated one from the Alexandria database"}, "values": {"net_doping_per_cm3": [1e+18, 1e+19, 1e+20, 1e+21], "seebeck_coefficient_microvolt_per_K": {"300 K": [-135, -45, null, null], "600 K": [-214, -90, null, null], "900 K": [-175, -129, null, null]}, "seebeck_coefficient_with_scattering_by_density_of_states_microvolt_per_K": {"300 K": [-79, -9, null, null], "600 K": [-146, -27, null, null], "900 K": [-144, -52, null, null]}, "seebeck_coefficient_by_axis_microvolt_per_K": {"best conducting": {"300 K": [-133, -44, null, null], "600 K": [-208, -88, null, null], "900 K": [-152, -126, null, null]}, "second": {"300 K": [-135, -46, null, null], "600 K": [-217, -90, null, null], "900 K": [-192, -130, null, null]}, "third": {"300 K": [-137, -47, null, null], "600 K": [-218, -92, null, null], "900 K": [-185, -132, null, null]}}, "conductivity_over_relaxation_time_1e18_per_ohm_m_s": {"300 K": [0.44, 2.9, null, null], "600 K": [0.4, 2.7, null, null], "900 K": [0.71, 2.6, null, null]}, "conductivity_over_relaxation_time_by_axis_1e18_per_ohm_m_s": {"best conducting": {"300 K": [0.48, 3.1, null, null], "600 K": [0.43, 2.9, null, null], "900 K": [0.78, 2.7, null, null]}, "second": {"300 K": [0.45, 3.0, null, null], "600 K": [0.4, 2.8, null, null], "900 K": [0.71, 2.6, null, null]}, "third": {"300 K": [0.39, 2.7, null, null], "600 K": [0.36, 2.5, null, null], "900 K": [0.65, 2.4, null, null]}}, "undoped_seebeck_coefficient_microvolt_per_K": {"300 K": -435, "600 K": -231, "900 K": -159}, "undoped_seebeck_coefficient_with_scattering_by_density_of_states_microvolt_per_K": {"300 K": -536, "600 K": -253, "900 K": -163}, "undoped_seebeck_coefficient_by_axis_microvolt_per_K": {"best conducting": {"300 K": -310, "600 K": -182, "900 K": -125}, "second": {"300 K": -546, "600 K": -272, "900 K": -185}, "third": {"300 K": -491, "600 K": -250, "900 K": -174}}, "undoped_conductivity_over_relaxation_time_1e18_per_ohm_m_s": {"300 K": 0.0016, "600 K": 0.11, "900 K": 0.58}, "undoped_conductivity_over_relaxation_time_by_axis_1e18_per_ohm_m_s": {"best conducting": {"300 K": 0.0019, "600 K": 0.13, "900 K": 0.65}, "second": {"300 K": 0.0015, "600 K": 0.11, "900 K": 0.57}, "third": {"300 K": 0.0013, "600 K": 0.1, "900 K": 0.52}}, "undoped_carriers_of_each_sign_per_cm3": {"300 K": 2800000000000000.0, "600 K": 2.6e+17, "900 K": 1.7e+18}, "fermi_level_above_the_conduction_band_bottom_eV": {"300 K": [0.06, 0.24, null, null], "600 K": [0.02, 0.22, null, null], "900 K": [0.02, 0.19, null, null]}, "conductivity_mass_in_electron_masses": {"300 K": [0.064, 0.097, null, null], "600 K": [0.075, 0.1, null, null], "900 K": [0.092, 0.11, null, null]}, "seebeck_mass_in_electron_masses": {"300 K": [0.053, 0.071, null, null], "600 K": [0.059, 0.074, null, null], "900 K": [0.068, 0.079, null, null]}, "highest_power_factor_over_relaxation_time_1e10_W_per_m_K2_s": {"300 K": 0.81, "600 K": 2.3, "900 K": 4.4}, "doping_at_that_power_factor_per_cm3": {"300 K": 1e+18, "600 K": 5e+18, "900 K": 2e+19}, "seebeck_coefficient_at_that_power_factor_microvolt_per_K": {"300 K": -133, "600 K": -122, "900 K": -107}, "gap_of_these_bands_eV": 0.33}, "ground_state": {"method": "r²SCAN+rVV10", "program": "dft", "energy_above_hull_meV_per_atom": 23, "magnetic_order": "none"}, "notes_on_the_results": {"notes": ["The undoped crystal's own electrons and holes change the coefficient by 10 μV/K or more up to 10¹⁸ per cm³ at 900 K, and the second set's often at heavier doping and lower temperature too. Those values hang on the gap, and on giving electrons and holes the same relaxation time. r²SCAN usually makes a gap too narrow. HSE06 gives these bands a gap of 0.84 eV.", "The bands have a gap of 0.33 eV, against a gap of 0.40 eV without spin–orbit coupling.", "Within 0.3 eV of their bottom, the conduction bands have minima at Γ (one valley).", "A null Seebeck coefficient at one doping is where the Fermi level would lie over 0.5 eV beyond the gap, which wasn't calculated.", "The remaining notes are on the crystal's structure and ground state.", "Another structure of this formula, one from Alexandria in space group I-42d, lies 6 meV per atom below the crystal.", "In r²SCAN+rVV10, a gap as narrow as this crystal's is often half the real one, or less."]}, "run_times": {"this_property": ["r²SCAN single point, 2 runs (8 atoms): 9 s (48 k-points) and 33 s (200 k-points) on 4 vCPUs (AMD EPYC).", "r²SCAN single point with band energies (8 atoms, 120 k-points, bands at 193 k-points): 20 s on 16 vCPUs (AMD EPYC).", "r²SCAN single point with band energies, 3 runs (8 atoms, 120 k-points): from 18 s (bands at 1 k-point) to 26 s (bands at 16 k-points) on 4 vCPUs (AMD EPYC), summing to 63 s.", "r²SCAN+SOC single point with band energies, 4 runs (8 atoms, 96 k-points): from 21 s (bands at 33 k-points) to 49 s (bands at 132 k-points) on 16 vCPUs (AMD EPYC), summing to 2.4 min.", "BoltzTraP2, band interpolation and Boltzmann transport (8 atoms, 12 bands, 292 irreducible k-points): 26 s on 4 vCPUs (AMD EPYC).", "BoltzTraP2, band interpolation and search for valleys (8 atoms, 12 bands, 292 irreducible k-points): 21 s on 4 vCPUs (AMD EPYC).", "Together these used 53 vCPU-minutes."]}}